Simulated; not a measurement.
{"reaction": "[ReO₃F(H₂O)₂] + HF ⇌ [ReO₂F₂(OH)(H₂O)] + H₂O", "what": "Exchange of hydroxide, oxide or water for HF, to give Re(VII) with 2 × fluoride, at a net charge of 0", "ligand": {"name": "fluoride", "as_a_neutral_molecule": "HF", "SMILES_without_its_movable_protons,_and_with_its_donors_numbered": "[F-:1]"}, "about": "An equilibrium in water at 25 °C and infinite dilution, of the sort that decides what wet etches, cleans and polishes dissolve and keep in solution. A complex here has one central atom, and is given in its lowest form found, with whatever number of bound waters that has. Ions and ligands are crossed to fill series, so many of these species would really precipitate, polymerise or react further, or form too slowly to be seen, and none of that is considered.", "series": ["Exchange of hydroxide, oxide or water for HF, to give M(VII) with 2 × fluoride, at a net charge of 0", "Exchange of hydroxide, oxide or water for L, with a charge of 0, to give Re(VII) with 2 × L, at a net charge of 0", "Exchange of hydroxide, oxide or water for HF, to give Re(VII) with n × fluoride, at a net charge of 0", "Exchange of hydroxide, oxide or water for HF, to give Re(VII) with 2 × fluoride, at a net charge of q"], "method": {"solvent": "There are two models of the water, both inside a continuum. The fuller one gives each solute 12 explicit outer waters, beyond any that are bound to its centre. The other has no outer waters. The continuum has no hydrogen bonds, and hydrates small or highly charged ions too weakly, so without outer waters a reaction that neutralises charge is often too favourable by many powers of ten.", "structures": "The learned potential OrbMol-v2, with a cheap continuum and corrections from DFT, searched the number of bound waters, the donors, the protons' places, the shape and the conformation. The lowest forms were then relaxed in B3LYP-D4 by PySCF, in C-PCM water with SMD's radii, with def2-SVP on H to F, def2-TZVP on heavier atoms (less the main groups' f functions), and diffuse functions on N, chalcogens and halogens. They were ranked by their free energy in ωB97M-V, the main method, less 8 kJ/mol for each bound water, which is our estimate of its gain from outer waters. The lowest was given outer waters, as were any close second and any likely form with one or two more bound waters, which may last only among outer ones. The lowest of those was then taken, by that method and the potential's vibrations, or by DFT's own where those were in doubt. It's used in every method. The model with no outer waters uses the form from which that cluster was begun, which needn't be its own lowest. Except under its clusters, a species is described below as it is with no outer waters.", "outer_waters": "The learned potential searched about 250 arrangements of the outer waters on that form, and B3LYP-D4 relaxed the whole of the likeliest cluster in which the solute keeps its protons and ligands. Its vibrations are from one-sided differences of DFT's forces, less the potential's estimate of their anharmonic error. A solute X has the chemical potential of X(H₂O)₁₂, less that of (H₂O)₁₂ at a twelfth of the liquid's concentration. One minimum so stands for the liquid's many arrangements. Bound waters may come off as it relaxes, which leaves more than 12 outer ones, and those further ones are subtracted at water's own chemical potential. The solute's conformation isn't searched again among the waters, so it may keep an inner hydrogen bond that they would really open. A free ligand, or an ion with only water's ligands, usually has the mean of two or three independent searches. Any CCSD(T) value with outer waters is ωB97M-V's, plus what CCSD(T) changes in the reaction without them, in which each proton is for this counted as H₃O⁺ less H₂O. There is none if a species has another form among the waters.", "free_energies": "All methods share the terms for nuclear motion: a rigid rotor with B3LYP-D4's unscaled harmonic vibrations, from differences of its forces, with Grimme's free-rotor entropy for modes under about 100 cm⁻¹. Small imaginary wavenumbers, which waters' nearly free turns often give, count as real. The terms include the spin's multiplicity and the symmetry number, which for a complex and its clusters is that of its donors on the nearest ideal polyhedron, halved if it's chiral and its ligand isn't. A linear complex has the whole molecule's, if that is larger. Other forms, conformers and orbital degeneracy aren't counted. Solutes are at 1 mol/L, and water is the pure liquid.", "stand_ins": "So it searched again, with a closed-shell element standing in for the centre, for the outer waters of [ReO₃F(H₂O)₂], and for the outer waters of [ReO₂F₂(OH)(H₂O)]. DFT relaxed both results with the real element, and the second was taken if it was clearly lower or a new form.", "energies": "Final energies are single points by PySCF, in the def2-TZVPD basis with density fitting, in SMD's continuum of water at 25 °C, with SMD18's radii for Br and I and at least 2 Å for each metal. Elements past Kr have def2's scalar-relativistic core potentials, and there is no other relativity, no spin–orbit coupling and no counterpoise correction. The second continuum is C-PCM, with 1.2 times the van der Waals radii (1.32 Å for H, and at least 2.4 Å for metals) and no surface tensions. The values in a vacuum are on the same structures. There most ions with two or more negative charges don't bind their last electrons, which only the basis holds in. CCSD(T) is a composite estimate of its basis limit in a vacuum, with ωB97M-V's solvation energy added: Hartree–Fock in quadruple zeta, MP2's correlation extrapolated from triple and quadruple zeta (both by PySCF), and Psi4's DLPNO-CCSD(T) less its local MP2 in triple zeta, with its normal cut-offs, but for a tight one on pairs and looser ones on triples. The bases are jun-cc-pV(n+d)Z for H, B to F and Al to Cl, cc-pwCVnZ for the d block, and aug-cc-pwCVnZ less its highest diffuse shell for the heavier p block, with core potentials from Cu on. The d block's outer cores and the heavier p block's d shells are correlated, and other cores are frozen. On 14 small reactions of ours, the local approximation was 0.014 eV (0.6% of their mean size) from canonical CCSD(T) on average, and at most 0.04 eV (3%), and bound every complex a little too weakly. The local approximation can err more for a metal's oxo ions than for other species. On seven such reactions it was within 0.04 eV of canonical CCSD(T) for four, and off by 1.0, 2.2 and 2.3 powers of ten for the rest, the last being for HMnO₄'s pKa with no outer waters, which it puts at −2.0 against the canonical −4.3 (about 50% off).", "water": "With outer waters, a water molecule's chemical potential is the step from (H₂O)₁₂ to (H₂O)₁₃, by the means of about 16 searches of each. Without them, it's that of one molecule in the continuum, at 55.34 mol/L.", "properties": "Charges, spins and Wiberg's bond orders are of ωB97M-V's orbitals in SMD, in intrinsic atomic orbitals that are built on the free atoms' Hartree–Fock orbitals. The frontier levels are that calculation's too, where the lowest empty one is often a diffuse state, and the dipole is about the centre of mass.", "tests": "Of 464 species that were searched again with twice the starts, 13 came out over 14 kJ/mol lower with outer waters, which is 2.5 powers of ten in a constant, and 13 as much higher. The largest fall was 25 kJ/mol. Of 925 searches of outer waters on ions that had several, 1 ended over 25 kJ/mol above their middle one, or the lower of two. Such a stray is left out, but wouldn't be noticed in a complex with a ligand, which nearly always has only one. In 189 reactions with no outer waters, ωB97M-V/def2-QZVPPD was 2.9 kJ/mol from the main method on average (4.2% of their free energies' mean size). In 189 reactions with no outer waters, ωB97M-V by Psi4 was 0.9 kJ/mol from the main method on average (1.3% of their free energies' mean size).", "runs": "The runs below include those on rival forms, whose warnings needn't apply to the forms that are used."}, "no_value_with_outer_waters": "No cluster of [ReO₂F₂(OH)(H₂O)] lasted in DFT: in 5 attempts, a hydroxide or hydronium ion split off.", "results": [{"model": "with no outer waters", "equation": "[ReO₃F(H₂O)₂] + HF ⇌ [ReO₂F₂(OH)(H₂O)] + H₂O", "known_error": "We found too few measured constants of this sort to check it. As a rough guide, this is the check of our binding constants. Against 553 binding constants that were measured, or follow from measured constants, ωB97M-V's values with no outer waters were 9.3 powers of ten off on average (185% of their mean size), with a mean error of +9.3.", "log₁₀ K of exchange": {"ωB97M-V": -1.7, "PBE0-D3(BJ)": -2.4, "r²SCAN-D4": -1.5, "LC-ωPBE-D3(BJ)": -1.1}, "in_another_continuum": {"ωB97M-V in C-PCM": -1.6}}], "free_energy's_parts_kJ_per_mol": {"ωB97M-V energy in a vacuum": -42.2, "ωB97M-V SMD solvation": 45.9, "B3LYP-D4 nuclear motion, with spin and symmetry": 5.9, "total with no outer waters": 9.6}, "species": [{"species": "[ReO₃F(H₂O)₂]", "spin": "singlet", "coordination_number": 6, "shape": "distorted octahedral", "opposite_each_other": ["H₂O and O", "H₂O and O"], "bonds_to_the_centre": [{"donor": "F", "B3LYP-D4_lengths_Å": [1.957], "ωB97M-V_bond_orders": [0.47]}, {"donor": "O", "B3LYP-D4_lengths_Å": [1.712, 1.712, 1.72], "ωB97M-V_bond_orders": [1.58, 1.57, 1.52]}, {"donor": "H₂O", "B3LYP-D4_lengths_Å": [2.293, 2.293], "ωB97M-V_bond_orders": [0.21, 0.21]}], "ωB97M-V_charges_e": {"Re": 2.23, "F": -0.6, "O, on average": -0.65, "H₂O, on average": 0.16}, "most_positive_proton": {"on": "O", "ωB97M-V_charge_e": 0.442, "B3LYP-D4_bond_length_Å": 0.973}, "ωB97M-V_levels_eV": {"highest filled": -11.232, "lowest empty": -0.493}, "ωB97M-V_dipole_D": 11.9, "ωB97M-V_SMD_solvation_energy_kJ_per_mol": -137.2, "CCSD_T1_diagnostic": 0.0222, "B3LYP-D4_zero_point_energy_kJ_per_mol": 161.9, "symmetry_number": 1, "searched": {"relaxations by the learned potential": 132, "constitutions ranked by DFT": 5, "forms that DFT began to relax": 6}, "other_forms": [{"form": "[ReO₃F(H₂O)]", "spin": "singlet", "shape": "trigonal bipyramidal", "donors": {"F": 1, "O": 3, "H₂O": 1}, "free_energy_above_it_with_no_outer_waters_kJ_per_mol": {"ωB97M-V": 7.5, "PBE0-D3(BJ)": 5.2, "r²SCAN-D4": 12.8, "LC-ωPBE-D3(BJ)": 6.1}}], "its_clusters_with_outer_waters": [{"hydrogen_bonds_given_to_the_outer_waters": 4, "hydrogen_bonds_taken_from_them": 4, "ωB97M-V_charge_on_them_e": 0.23, "B3LYP-D4_bonds_to_the_centre_Å": {"F": [1.967], "O": [1.716, 1.72, 1.736], "H₂O": [2.207, 2.211]}, "ωB97M-V_chemical_potential_less_that_with_no_outer_waters_kJ_per_mol": -14.1}]}, {"species": "HF", "spin": "singlet", "most_positive_proton": {"on": "F", "ωB97M-V_charge_e": 0.511, "B3LYP-D4_bond_length_Å": 0.936}, "ωB97M-V_most_negative_donor's_charge_e": -0.51, "ωB97M-V_levels_eV": {"highest filled": -14.327, "lowest empty": 2.126}, "ωB97M-V_dipole_D": 2.17, "ωB97M-V_SMD_solvation_energy_kJ_per_mol": -17.9, "CCSD_T1_diagnostic": 0.01, "B3LYP-D4_zero_point_energy_kJ_per_mol": 23.4, "symmetry_number": 1, "searched": {"relaxations by the learned potential": 88, "constitutions ranked by DFT": 1, "forms that DFT began to relax": 1}, "its_clusters_with_outer_waters": [{"hydrogen_bonds_given_to_the_outer_waters": 1, "hydrogen_bonds_taken_from_them": 2, "ωB97M-V_charge_on_them_e": 0.17, "ωB97M-V_chemical_potential_less_that_with_no_outer_waters_kJ_per_mol": -12.1}, {"hydrogen_bonds_given_to_the_outer_waters": 1, "hydrogen_bonds_taken_from_them": 1, "ωB97M-V_charge_on_them_e": 0.16, "ωB97M-V_chemical_potential_less_that_with_no_outer_waters_kJ_per_mol": -9.1}, {"hydrogen_bonds_given_to_the_outer_waters": 1, "hydrogen_bonds_taken_from_them": 2, "ωB97M-V_charge_on_them_e": 0.17, "ωB97M-V_chemical_potential_less_that_with_no_outer_waters_kJ_per_mol": -8.6}]}, {"species": "[ReO₂F₂(OH)(H₂O)]", "spin": "singlet", "coordination_number": 6, "shape": "distorted octahedral", "opposite_each_other": ["F and O", "F and OH", "H₂O and O"], "bonds_to_the_centre": [{"donor": "F", "B3LYP-D4_lengths_Å": [1.907, 1.957], "ωB97M-V_bond_orders": [0.57, 0.47]}, {"donor": "O", "B3LYP-D4_lengths_Å": [1.692, 1.698], "ωB97M-V_bond_orders": [1.72, 1.72]}, {"donor": "OH", "B3LYP-D4_lengths_Å": [1.876], "ωB97M-V_bond_orders": [0.84]}, {"donor": "H₂O", "B3LYP-D4_lengths_Å": [2.305], "ωB97M-V_bond_orders": [0.2]}], "ωB97M-V_charges_e": {"Re": 2.34, "F, on average": -0.57, "O, on average": -0.52, "OH": -0.31, "H₂O": 0.15}, "most_positive_proton": {"on": "O", "ωB97M-V_charge_e": 0.443, "B3LYP-D4_bond_length_Å": 0.973}, "ωB97M-V_levels_eV": {"highest filled": -11.928, "lowest empty": -1.35}, "ωB97M-V_dipole_D": 7.02, "ωB97M-V_SMD_solvation_energy_kJ_per_mol": -78.5, "CCSD_T1_diagnostic": 0.0214, "B3LYP-D4_zero_point_energy_kJ_per_mol": 129.1, "symmetry_number": 0.5, "searched": {"relaxations by the learned potential": 132, "constitutions ranked by DFT": 6, "forms that DFT began to relax": 6}, "B3LYP-D4_harmonic_wavenumbers_cm⁻¹": "60 160 174 182 221 238 260 298 318 337 358 396 485 515 591 661 669 820 974 1024 1582 3721 3730 3804", "B3LYP-D4_atoms_Å": "Re 0.000 0.000 0.000; F 1.599 0.985 -0.328; F 1.241 -1.004 1.133; O -1.053 1.249 -0.463; O -1.307 -0.916 0.986; O 0.116 -0.977 -1.377; O 0.199 1.293 1.898; H -1.030 -1.722 1.460; H -0.643 1.642 2.237; H 0.629 0.851 2.651"}], "run_times": ["a search by a learned potential (OrbMol-v2, with a cheap continuum), with single points and forces by B3LYP-D4 in C-PCM water in PySCF, 2 runs (10 to 11 atoms): 77 to 93 s each on 8 vCPUs (Intel Xeon).", "relaxation of the likeliest forms by B3LYP-D4 in C-PCM water, in PySCF (11 atoms): 228 s on 8 vCPUs (Intel Xeon).", "a search by a learned potential (OrbMol-v2, with a cheap continuum), with single points by B3LYP-D4 in C-PCM water in PySCF, 2 runs (2 to 3 atoms): 18 to 21 s each on 8 vCPUs (AMD EPYC).", "relaxation of the likeliest forms by B3LYP-D4 in C-PCM water, in PySCF, 3 runs (2 to 10 atoms): 16 to 201 s each on 4 vCPUs (AMD EPYC).", "vibrations by B3LYP-D4 in C-PCM water, in PySCF, 5 runs (2 to 11 atoms): 5 to 271 s each on 4 vCPUs (AMD EPYC).", "def2-TZVPD single points in PySCF, in four functionals in SMD water, and in ωB97M-V also in C-PCM and a vacuum, 7 runs (2 to 11 atoms): 9 to 268 s each on 4 vCPUs (AMD EPYC).", "a search of outer waters by a learned potential (OrbMol-v2, with a cheap continuum), 5 runs (38 to 47 atoms): 374 to 821 s each on 32 vCPUs (AMD EPYC, Intel Xeon).", "relaxation with outer waters by B3LYP-D4 in C-PCM water, in PySCF, 7 runs (38 to 47 atoms): 313 to 3,769 s each on 16 vCPUs (AMD EPYC, Intel Xeon).", "a search of outer waters by a learned potential (OrbMol-v2, with a cheap continuum), with a closed-shell stand-in for the centre, 2 runs (46 to 47 atoms): 828 to 1,204 s each on 32 vCPUs (AMD EPYC, Intel Xeon).", "vibrations with outer waters by B3LYP-D4 in C-PCM water, in PySCF, 5 runs (38 to 47 atoms): 856 to 1,833 s each on 32 vCPUs (AMD EPYC, Intel Xeon).", "def2-TZVPD single points in PySCF, in three functionals in SMD water (47 atoms): 989 s on 16 vCPUs (AMD EPYC).", "def2-TZVPD single points in PySCF, in three functionals in SMD water, 3 runs (38 atoms): 551 to 857 s each on 8 vCPUs (AMD EPYC, Intel Xeon)."]}